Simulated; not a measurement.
{"formula": "Cs3Pb2I3Br4", "space_group": "Immm", "property": "band gap", "method": {"name": "HSE06, without phonons or spin–orbit coupling, but for the values that name the coupling", "program": "dft", "known_error": "In our tests on ten halides of Tl or Pb, HSE06 without spin–orbit coupling missed the measured gap by 0.3 eV on average, either way."}, "notes": ["The change that spin–orbit coupling makes to the gap is from HSE06 made self-consistent with it.", "If this is a halide perovskite, its gap with the coupling is far too narrow: in our tests by 0.5 eV with germanium, and in static cubic cells by 1.1 to 2.1 with tin and 1.5 with lead.", "Coordinates of k are in the reciprocal axes of the conventional cell."], "values": {"band_gap_eV": 2.38, "gap_type": "direct", "valence_top_at": "zone-boundary point k = (0.5, 0.5, 0)", "conduction_bottom_at": "zone-boundary point k = (0.5, 0.5, 0)", "least_direct_gap_eV": 2.38, "band_gap_with_spin_orbit_eV": 1.43, "least_direct_gap_with_spin_orbit_eV": 1.43}, "structure": {"cell": {"a": 5.888, "b": 6.234, "c": 30.391}, "sites": [["Cs", "2a", 0, 0, 0], ["Cs", "4i", 0, 0, 0.1817], ["Pb", "4i", 0, 0, 0.3931], ["I", "2c", 0.5, 0.5, 0], ["I", "4j", 0.5, 0, 0.0957], ["Br", "4i", 0, 0, 0.2973], ["Br", "4j", 0.5, 0, 0.3939]], "relaxed_in": "r²SCAN+rVV10", "starting_structure": "a calculated one from the Alexandria database"}, "ground_state": {"method": "r²SCAN+rVV10", "program": "dft", "energy_above_hull_meV_per_atom": 54, "band_gap_eV": 2.13, "band_gap_with_spin_orbit_eV": 1.22, "magnetic_order": "none"}, "run_times": {"this_property": ["HSE06 single point with band energies (12 atoms, 25 k-points, bands at 4 k-points): 23 s on 32 vCPUs (Intel Xeon).", "HSE06 single point with band energies (12 atoms, 9 k-points, bands at 1 k-point): 12 s on 16 vCPUs (Intel Xeon).", "HSE06+SOC single point with band energies (12 atoms, 9 k-points, bands at 1 k-point): 45 s on 32 vCPUs (Intel Xeon).", "Together these used 39 vCPU-minutes."]}}